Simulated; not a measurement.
{"formula": "CeBeSc2N4", "space_group": "Cmcm", "property": "Bader charges", "method": {"name": "r²SCAN, with Bader's analysis of the density", "program": "our DFT code", "known_error": "In our tests on over 100 crystals, our DFT code's and VASP's mean charges of an element differed by 0.01 e in the median, and by about 0.3 e at most, in perchlorates, where our DFT code's match a calculation with all the electrons."}, "notes": ["Sites are numbered by element in the order of the structure's list, and are given only where an element's atoms differ by 0.05 e or more.", "A Bader charge is not an oxidation state: in a salt it's usually smaller, and in an alloy it also counts how the atoms share the space.", "Our own script averages the atoms' charges, and gives any maximum of the density on a bond between two like atoms of a non-metal or metalloid to those atoms."], "caution": "The crystal's structure or ground state is in some doubt; see the notes after the results.", "structure": {"cell": {"a": 3.196, "b": 10.526, "c": 10.724}, "sites": [["Ce", "4c", 0, 0.1029, 0.25], ["Be", "4c", 0, 0.8294, 0.25], ["Sc", "8f", 0, 0.3678, 0.0505], ["N", "4a", 0, 0, 0], ["N", "4c", 0, 0.4307, 0.25], ["N", "8f", 0, 0.2674, 0.6249]], "relaxed_in": "r²SCAN", "starting_structure": "a calculated one from the Alexandria database"}, "values": {"mean_charges_e": {"Ce": 2.03, "Be": 1.69, "Sc": 1.89, "N": -1.88}, "charges_of_unlike_sites_e": {"N1": -1.77, "N2": -1.93, "N3": -1.91}, "mean_basin_volumes_Å3": {"Ce": 15.8, "Be": 1.6, "Sc": 8.5, "N": 13.9}}, "ground_state": {"method": "r²SCAN", "program": "our DFT code", "energy_above_hull_meV_per_atom": 31, "magnetic_order": "none"}, "notes_on_the_results": {"notes": ["The remaining notes are on the crystal's structure and ground state.", "In r²SCAN, a gap as narrow as this crystal's is often half the real one, or less."]}, "run_times": {"this_property": ["Our DFT code, r²SCAN single point with Bader charges (16 atoms, 240 k-points): 77 s on 4 vCPUs (Intel Xeon)."]}}